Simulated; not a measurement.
{"title": "B(C₂H₅)₃(g) → B(C₂H₅)₂* + C₂H₅*, at an adatom and the nearest rest atom (bare Ga and bare Ga) on GaN(0001)-2×2 with Ga adatoms", "sort": "dissociative adsorption", "process": "epitaxy on GaN from the vapour, or its doping, pretreatment or contamination", "equation": "B(C₂H₅)₃(g) → B(C₂H₅)₂* + C₂H₅*", "surface": "GaN(0001)-2×2 with Ga adatoms: the face that ends in Ga, with one adatom over a second-layer atom (the T4 site) and one rest atom in each 2×2 unit. It is clean. The site is an adatom and the nearest rest atom (Ga and Ga), which are bare. In the equation, * marks a group on the surface.", "molecules": ["triethylborane"], "series": [{"series": "dissociative adsorption, as the reaction changes (crystal: GaN; face: (0001)-2×2 with metal adatoms; cover of the other sites: none; at an adatom and the nearest rest atom (bare Ga and bare Ga))", "what_changes": "the reaction", "here": "B(C₂H₅)₃(g) → B(C₂H₅)₂* + C₂H₅*"}, {"series": "dissociative adsorption, as the crystal changes (reaction: B(C₂H₅)₃(g) → B(C₂H₅)₂* + C₂H₅*; face: (0001)-2×2 with metal adatoms; cover of the other sites: none; site: an adatom and the nearest rest atom)", "what_changes": "the crystal", "here": "GaN, at an adatom and the nearest rest atom (bare Ga and bare Ga)"}, {"series": "dissociative adsorption, as the face changes (reaction: B(C₂H₅)₃(g) → B(C₂H₅)₂* + C₂H₅*; crystal: GaN; cover of the other sites: none)", "what_changes": "the face", "here": "(0001)-2×2 with metal adatoms, at an adatom and the nearest rest atom (bare Ga and bare Ga)"}], "method": {"slab": "The slab has 8 atomic layers, and was built at the bulk's r²SCAN+rVV10 lattice constants. Its lowest two layers are held, as is the underside's ending of H on three dangling bonds in four and BF₃ on the fourth. The top's reconstruction and cover were chosen, and weren't tested against others. For this record DFT relaxed all but the 45 held atoms of the slab's 120 (Ga₅₁B₃N₄₈H₉F₉), in a periodic cell of 11.01 by 11.01 Å at 120° (1.05 nm²) that is 30 Å high.", "dft": "Plane-wave PAW DFT in our DFT code, with a cutoff of 570 eV (around which the plane waves fade out), a 2×2 mesh of k-points shifted from Γ by 0.5 and 0.5 of a step, Gaussian smearing of 0.02 eV and a dipole correction. Each gas is one molecule in a box, at the same cutoff. Structures were converged on r²SCAN+rVV10's own forces, to 0.03 eV/Å unless a doubt says otherwise, by our optimiser, in which a learned potential only chooses the next point. Each energy is then a single point with a search for lower electronic states, magnetic ones included. The values in HSE06-D3(BJ), rev-vdW-DF2, RPBE and ωB97M-V are such single points on r²SCAN+rVV10's structures, and not those methods' own minima or saddles. RPBE has no dispersion term, so can put a state that dispersion binds, as it does a large adsorbed molecule, far too high.", "search": "Paths were searched with the potential PET-MAD (PET-MAD-S 1.6, learned from r²SCAN without spin), with D3(BJ) added. From 2 choices of reacting atoms it relaxed 112 poses with the bonds half made, tried to climb from 16 of them to saddles, and drove the bonds from 10 other starts, and found 12 paths, repeats included. The choices were of these sorts: B(C₂H₅)₂ goes to the Ga adatom and C₂H₅ to the Ga rest atom; B(C₂H₅)₂ goes to the Ga rest atom and C₂H₅ to the Ga adatom. 4 of the lowest paths were then tried in DFT. The record gives one that runs downhill from the gas if there is one, and otherwise the lowest, preferring those without side reactions. Each saddle has a negative curvature in DFT, and was followed down on both sides. A lower path, or another reaction altogether, may exist. Any barrier between the gas and the path's start wasn't searched for in DFT.", "zero_point_terms": "They are harmonic, from the vibrations of 15 atoms at and around the reacting bonds, with all the others held. Each is for r²SCAN+rVV10's own states, and needn't suit a method whose value is between others. None is given for a value whose free molecule isn't wholly among those atoms.", "warnings": "The optimiser's points go through the program's interface for dynamics, which can warn of a trajectory's energy whenever the search jumps to an unrelated structure. A real change of electronic state at a given structure shows against its single point, and is then listed as a doubt."}, "known_errors": ["This sort of step missed our check against measurements. Against 3 measured activation energies of hydrides' and HCl's sticking on Si(001) and Ge(001), with zero-point terms added and the lowest of our mechanisms for each, r²SCAN+rVV10 was off by 0.33 eV on average (98% of their mean size), and too low in each. On the same structures the error was 0.26 eV (77%) in HSE06-D3(BJ), 0.21 eV (62%) in rev-vdW-DF2, 0.19 eV (57%) in RPBE. An apparent activation energy of sticking is only a rough measure of the saddle's energy from the gas.", "In 94 random steps of this kind, a second search with two to four times the tries found a path more than 0.1 eV lower, or one with no barrier, in 6, where barriers averaged 1.0 eV. Six slower ones hadn't ended, and neither search can find a mechanism that wasn't among its routes.", "On our structures, mostly of non-metals, VASP's single points repeated 133 of r²SCAN+rVV10's barriers to 0.008 eV on average (1% of their mean size), and 159 reaction energies to 0.012 eV (1%). A finer k-mesh moved such values by under 0.01 eV on average (under 1%), and by 0.17 eV at most.", "Energies are electronic ones, extrapolated to no smearing, with no zero-point, thermal or entropy terms and no spin–orbit coupling. They hold for this slab and coverage, and the slab's size wasn't varied for this case."], "doubts": ["Some of these results are doubtful; see the notes after them."], "reacting_bonds": {"site_and_mechanism": "B(C₂H₅)₂ goes to the Ga adatom and C₂H₅ to the Ga rest atom", "bonds_to_form": ["B121–Ga119", "C122–Ga3"], "bonds_to_break": ["B121–C122"]}, "outcome": "One saddle was found on the path.", "values": [{"quantity": "barrier", "definition": "The energy of the saddle less that of the path's start.", "eV": {"r²SCAN+rVV10": 0.71, "HSE06-D3(BJ)": 0.73, "rev-vdW-DF2": 0.72, "RPBE": 0.8, "ωB97M-V": 0.78}, "agreement": "The slab's 4 methods with dispersion span 0.07 eV, or 10% of r²SCAN+rVV10's value.", "zero_point_term_to_add_eV": {"r²SCAN+rVV10": -0.06}}, {"quantity": "saddle's energy from the gas", "definition": "The energy of the saddle less that of the reactants apart. It's negative where the saddle lies below the gas's level.", "eV": {"r²SCAN+rVV10": -0.21, "HSE06-D3(BJ)": -0.41, "rev-vdW-DF2": 0.09, "RPBE": 1.62, "ωB97M-V": -0.25}, "agreement": "The slab's 4 methods with dispersion disagree on the sign, and span 0.50 eV, or 238% of r²SCAN+rVV10's value. RPBE, without dispersion, has the opposite sign to r²SCAN+rVV10."}, {"quantity": "reverse barrier", "definition": "The energy of the saddle less that of the path's end.", "eV": {"r²SCAN+rVV10": 0.47, "HSE06-D3(BJ)": 0.42, "rev-vdW-DF2": 0.4, "RPBE": 0.47, "ωB97M-V": 0.51}, "agreement": "The slab's 4 methods with dispersion span 0.11 eV, or 23% of r²SCAN+rVV10's value.", "zero_point_term_to_add_eV": {"r²SCAN+rVV10": -0.04}}, {"quantity": "largest rise", "definition": "Each method's own largest rise from one state to a later one, between the reactants and the products, among the states that it calculated. In r²SCAN+rVV10 it's from the path's start to the saddle.", "eV": {"r²SCAN+rVV10": 0.71, "HSE06-D3(BJ)": 0.73, "rev-vdW-DF2": 0.72, "RPBE": 1.62, "ωB97M-V": 0.78}, "agreement": "The slab's 4 methods with dispersion span 0.07 eV, or 10% of r²SCAN+rVV10's value.", "zero_point_term_to_add_eV": {"r²SCAN+rVV10": -0.06}}, {"quantity": "adsorption energy", "definition": "The energy of the path's start less that of the reactants apart. It's negative where the gas binds, before it reacts. Only places near the reacting sites were searched.", "eV": {"r²SCAN+rVV10": -0.91, "HSE06-D3(BJ)": -1.14, "rev-vdW-DF2": -0.63, "RPBE": 0.82, "ωB97M-V": -1.03}, "agreement": "The slab's 4 methods with dispersion agree on the sign, and span 0.51 eV, or 56% of r²SCAN+rVV10's value. RPBE, without dispersion, has the opposite sign to r²SCAN+rVV10."}, {"quantity": "reaction energy", "definition": "The energy of the path's end less that of the reactants apart. It's negative where the step releases energy. The product is the minimum in which this path ends, and may not be the lowest.", "eV": {"r²SCAN+rVV10": -0.67, "HSE06-D3(BJ)": -0.83, "rev-vdW-DF2": -0.31, "RPBE": 1.15, "ωB97M-V": -0.76}, "agreement": "The slab's 4 methods with dispersion agree on the sign, and span 0.52 eV, or 78% of r²SCAN+rVV10's value. RPBE, without dispersion, has the opposite sign to r²SCAN+rVV10."}, {"quantity": "reaction energy to the lowest product found", "definition": "The same equation's energy, to the lowest product of a separate search over sites and conformers, which a learned potential proposed and DFT relaxed. No path to that product was calculated. This case's series take this value. Its route or site, before it relaxed: B(C₂H₅)₂ goes to the Ga rest atom and C₂H₅ to the Ga adatom. In it Ga3 is bonded to N15, N13, N17 and B121; Ga119 is bonded to C122, Ga4 and Ga1; B121 is bonded to C129, C136 and Ga3; C122 is bonded to H128, H127, C123 and Ga119.", "eV": {"r²SCAN+rVV10": -0.79, "HSE06-D3(BJ)": -0.98, "rev-vdW-DF2": -0.55, "RPBE": 0.61, "ωB97M-V": -1.02}, "agreement": "The slab's 4 methods with dispersion agree on the sign, and span 0.47 eV, or 59% of r²SCAN+rVV10's value. RPBE, without dispersion, has the opposite sign to r²SCAN+rVV10."}], "rate_constants": {"about": "log₁₀ of rates in s⁻¹ over one saddle at one site, by harmonic transition-state theory. Each takes its method's energies, and r²SCAN+rVV10's quantum vibrations of the atoms that the zero-point terms cover, with those under 50 cm⁻¹ raised to that. The spread is that of the methods with dispersion. It isn't the whole error, since tunnelling, other paths, anharmonic motion and the other atoms' entropy are left out. None is given where a barrier is too low for the theory, or from a molecule that the method binds by under 3kT. They haven't been checked against measurements, and aren't rates of growth or etching.", "tables": [{"of": "From the path's start over the saddle. The molecule can desorb instead, so this doesn't rank gases by how readily they react.", "rates": [{"celsius": 700, "log10_per_second": {"r²SCAN+rVV10": 9.7, "HSE06-D3(BJ)": 9.6, "rev-vdW-DF2": 9.7, "RPBE": null, "ωB97M-V": 9.3}, "spread_in_decades": 0.4}, {"celsius": 900, "log10_per_second": {"r²SCAN+rVV10": 10.3, "HSE06-D3(BJ)": 10.3, "rev-vdW-DF2": 10.3, "RPBE": null, "ωB97M-V": 10.0}, "spread_in_decades": 0.3}, {"celsius": 1100, "log10_per_second": {"r²SCAN+rVV10": 10.8, "HSE06-D3(BJ)": 10.7, "rev-vdW-DF2": 10.7, "RPBE": null, "ωB97M-V": 10.5}, "spread_in_decades": 0.3}]}, {"of": "Backwards from the path's end over the saddle.", "rates": [{"celsius": 700, "log10_per_second": {"r²SCAN+rVV10": 10.8, "HSE06-D3(BJ)": 11.0, "rev-vdW-DF2": 11.1, "RPBE": 10.7, "ωB97M-V": 10.5}, "spread_in_decades": 0.6}, {"celsius": 900, "log10_per_second": {"r²SCAN+rVV10": 11.2, "HSE06-D3(BJ)": 11.4, "rev-vdW-DF2": 11.4, "RPBE": 11.1, "ωB97M-V": 11.0}, "spread_in_decades": 0.4}, {"celsius": 1100, "log10_per_second": {"r²SCAN+rVV10": 11.4, "HSE06-D3(BJ)": 11.6, "rev-vdW-DF2": 11.7, "RPBE": 11.4, "ωB97M-V": 11.3}, "spread_in_decades": 0.4}]}]}, "states": {"about": "All of these are r²SCAN+rVV10's, unless a key names another method. An atom's number is its place in the cell, and a bonded neighbour is any atom within about 1.3 times the sum of the covalent radii, which at a saddle can be a mere contact. Energies count from the surface before the step, with any arriving gas far away. An imaginary wavenumber is from DFT's curvature along a direction that the optimiser's model gave, so its size is a lower limit. Stiff vibrations are the harmonic ones above 1300 cm⁻¹, of the atoms around the reacting bonds alone. A slab's gap and edges are those of the whole thin slab at its k-points, surface states and underside included, so they aren't the material's own. Those points omit Γ, so they can overstate even the slab's gap, and serve only to compare states. Where a molecule has no bound empty level, its LUMO is a state of its box. The dipole is the whole cell's, and is positive where its positive end is on top.", "in_order": [{"state": "the surface before the step", "is": "a minimum", "bonded_neighbours_Å": {"Ga3": "N17 1.89, N13 1.89, N15 1.89", "Ga119": "Ga4 2.45, Ga6 2.45, Ga1 2.45"}, "bader_charges_e": {"Ga3": 1.59, "Ga119": 0.02}, "gap_eV": {"r²SCAN+rVV10": 1.21, "HSE06-D3(BJ)": 1.7}, "band_edges_from_the_vacuum_eV": {"r²SCAN+rVV10": {"highest_filled": -4.92, "lowest_empty": -3.71}, "HSE06-D3(BJ)": {"highest_filled": -5.01, "lowest_empty": -3.32}}, "dipole_e_Å": 1.11}, {"state": "the arriving gas", "is": "a molecule of BC₆H₁₅", "lengths_Å": {"B121–C122": 1.57}, "stiff_vibrations_per_cm": [1471, 3007, 3046], "bonded_neighbours_Å": {"B121": "C136 1.57, C129 1.57, C122 1.57", "C122": "H127 1.09, H128 1.10, C123 1.54, B121 1.57"}, "bader_charges_e": {"B121": 2.05, "C122": -0.62}, "homo_lumo_gap_eV": {"r²SCAN+rVV10": 5.88, "HSE06-D3(BJ)": 6.75}}, {"state": "the path's start", "is": "a minimum", "energy_eV": -0.91, "lengths_Å": {"B121–Ga119": 2.24, "C122–Ga3": 2.74, "B121–C122": 1.65}, "stiff_vibrations_per_cm": [1472, 2826, 2917], "bonded_neighbours_Å": {"Ga3": "N15 1.90, N17 1.90, N13 1.91", "Ga119": "B121 2.24, C129 2.26, Ga1 2.41, Ga4 2.43", "B121": "C136 1.61, C122 1.65, C129 1.72, Ga119 2.24, Ga6 2.49", "C122": "H127 1.10, H128 1.11, C123 1.53, B121 1.65"}, "bader_charges_e": {"Ga3": 1.62, "Ga119": 0.25, "B121": 1.42, "C122": -0.56, "sum over the atoms from the gas": -0.56}, "gap_eV": {"r²SCAN+rVV10": 1.23, "HSE06-D3(BJ)": 1.74}, "dipole_e_Å": 1.36, "other_bonds_since_the_reactants": "Ga6–B121 and Ga119–C129 formed"}, {"state": "the saddle", "is": "a saddle", "energy_eV": -0.21, "lengths_Å": {"B121–Ga119": 2.25, "C122–Ga3": 2.13, "B121–C122": 2.0}, "angles_deg": {"C122–B121–Ga119": 106, "B121–C122–Ga3": 119}, "imaginary_wavenumber_per_cm": 502, "stiff_vibrations_per_cm": [1309, 2884, 3075], "bonded_neighbours_Å": {"Ga3": "N15 1.95, N13 1.96, N17 1.98, C122 2.13", "Ga119": "B121 2.25, C129 2.41, Ga1 2.42, Ga4 2.42", "B121": "C136 1.60, C129 1.66, C122 2.00, Ga119 2.25, Ga6 2.54", "C122": "H127 1.09, H128 1.10, C123 1.51, B121 2.00, Ga3 2.13"}, "bader_charges_e": {"Ga3": 1.57, "Ga119": 0.2, "B121": 1.15, "C122": -0.61, "sum over the atoms from the gas": -0.59}, "gap_eV": {"r²SCAN+rVV10": 1.27, "HSE06-D3(BJ)": 1.78}, "dipole_e_Å": 1.47, "other_bonds_since_the_reactants": "Ga6–B121 and Ga119–C129 formed"}, {"state": "the path's end", "is": "a minimum", "energy_eV": -0.67, "lengths_Å": {"B121–Ga119": 2.15, "C122–Ga3": 2.01, "B121–C122": 3.03}, "stiff_vibrations_per_cm": [1396, 2924, 3034], "bonded_neighbours_Å": {"Ga3": "N15 1.98, N13 2.00, N17 2.01, C122 2.01", "Ga119": "B121 2.15, C129 2.38, Ga4 2.42, Ga1 2.42", "B121": "C136 1.57, C129 1.64, Ga119 2.15, Ga6 2.40", "C122": "H128 1.09, H127 1.10, C123 1.52, Ga3 2.01"}, "bader_charges_e": {"Ga3": 1.53, "Ga119": 0.19, "B121": 0.94, "C122": -0.34, "sum over the atoms from the gas": -0.79}, "gap_eV": {"r²SCAN+rVV10": 1.23, "HSE06-D3(BJ)": 1.75}, "dipole_e_Å": 1.59, "other_bonds_since_the_reactants": "Ga6–B121 and Ga119–C129 formed"}]}, "structures": {"about": "Positions in Å of the reacting groups and the atoms that hold them, with the vacuum along +z. The slab is periodic in its plane, so two bonded atoms may be printed a cell apart. The minima and saddles are r²SCAN+rVV10's.", "the path's start": "Ga1 3.70 0.01 16.49; Ga3 0.92 1.59 16.24; Ga4 6.37 1.60 16.52; Ga6 3.69 3.07 16.58; N13 1.85 -0.01 15.79; N15 -0.93 1.60 15.82; N17 1.85 3.20 15.83; Ga119 4.69 1.33 18.25; B121 3.13 2.75 18.98; C122 1.66 2.01 18.84; C123 0.97 1.50 20.11; H124 -0.04 1.15 19.89; H125 1.52 0.66 20.55; H126 0.90 2.28 20.86; H127 0.98 2.74 18.38; H128 1.75 1.11 18.19; C129 4.06 2.11 20.27; C130 5.23 2.95 20.79; H131 5.74 2.45 21.62; H132 5.98 3.14 20.02; H133 4.88 3.92 21.14; H134 3.27 2.05 21.02; H135 4.38 1.04 20.28; C136 3.06 4.35 19.21; C137 2.26 4.78 20.44; H138 2.29 5.87 20.58; H139 1.21 4.51 20.34; H140 2.62 4.32 21.37; H141 4.06 4.79 19.25; H142 2.57 4.85 18.36", "the saddle": "Ga1 3.67 -0.01 16.47; Ga3 0.90 1.58 16.49; Ga4 6.40 1.61 16.47; Ga6 3.67 3.09 16.51; N13 1.84 0.00 15.80; N15 -0.93 1.60 15.83; N17 1.84 3.18 15.82; Ga119 4.73 1.31 18.20; B121 3.17 2.74 18.97; C122 1.39 1.92 18.54; C123 0.59 1.40 19.71; H124 -0.48 1.41 19.49; H125 0.86 0.36 19.93; H126 0.75 1.99 20.61; H127 1.22 2.97 18.27; H128 2.26 1.32 18.21; C129 3.73 1.93 20.30; C130 4.88 2.61 21.05; H131 5.16 2.04 21.94; H132 5.77 2.71 20.43; H133 4.60 3.62 21.37; H134 2.85 1.89 20.95; H135 3.96 0.85 20.20; C136 3.00 4.30 19.28; C137 2.10 4.65 20.47; H138 2.07 5.73 20.64; H139 1.07 4.32 20.28; H140 2.42 4.17 21.40; H141 4.00 4.72 19.44; H142 2.61 4.87 18.43", "the path's end": "Ga1 3.65 0.01 16.42; Ga3 0.88 1.58 16.62; Ga4 6.42 1.60 16.43; Ga6 3.69 3.10 16.49; N13 1.82 0.01 15.81; N15 -0.93 1.60 15.82; N17 1.85 3.16 15.86; Ga119 4.80 1.21 18.18; B121 3.81 2.99 18.88; C122 1.14 1.57 18.61; C123 0.03 1.56 19.65; H124 -0.69 2.37 19.49; H125 -0.54 0.63 19.61; H126 0.43 1.66 20.66; H127 1.75 2.48 18.76; H128 1.81 0.72 18.80; C129 4.27 2.24 20.26; C130 5.40 3.01 20.96; H131 5.62 2.57 21.93; H132 6.31 2.99 20.36; H133 5.13 4.06 21.12; H134 3.36 2.22 20.87; H135 4.57 1.17 20.25; C136 3.23 4.42 19.17; C137 2.42 4.66 20.45; H138 2.13 5.71 20.52; H139 1.51 4.06 20.44; H140 2.98 4.41 21.36; H141 4.12 5.07 19.16; H142 2.63 4.82 18.35"}, "notes_on_the_results": {"doubts": ["In the lowest product the surface's own Ga6–Ga119 parted too. The equation doesn't show that, and its energy includes it."]}, "run_times": ["relaxations with the learned potential PET-MAD and D3(BJ) (120 atoms): 30 s on 8 vCPUs (Intel Xeon).", "search for the step's paths with the learned potential PET-MAD and D3(BJ) (142 atoms): 4,648 s on 16 vCPUs (AMD EPYC).", "r²SCAN+rVV10 relaxation in our DFT code, with the learned potential PET-MAD choosing the steps, 7 runs (120 to 142 atoms): 128 to 361 s each on 16 vCPUs (AMD EPYC, Intel Xeon).", "r²SCAN+rVV10 single point in our DFT code, with a search for lower electronic states, 10 runs (120 to 142 atoms): 320 to 1,117 s each on 16 vCPUs (AMD EPYC, AMD EPYC 9755, Intel Xeon).", "r²SCAN+rVV10 relaxation of a molecule in our DFT code, with the learned potential PET-MAD choosing the steps (22 atoms): 59 s on 8 vCPUs (AMD EPYC).", "r²SCAN+rVV10 single point of a molecule in our DFT code, with a search for lower electronic states (22 atoms): 31 s on 8 vCPUs (AMD EPYC).", "r²SCAN+rVV10 search for saddles and their ends in our DFT code, with the learned potential PET-MAD choosing the steps (142 atoms): 2,510 s on 16 vCPUs (AMD EPYC).", "search for the lowest product with the learned potential PET-MAD and D3(BJ) (142 atoms): 891 s on 16 vCPUs (AMD EPYC).", "rev-vdW-DF2 single point in our DFT code, with a search for lower electronic states, 2 runs (120 to 142 atoms): 134 to 226 s each on 16 vCPUs (AMD EPYC).", "RPBE single point in our DFT code, with a search for lower electronic states, 2 runs (120 to 142 atoms): 221 to 245 s each on 16 vCPUs (AMD EPYC).", "HSE06-D3(BJ) single point in our DFT code, with a search for lower electronic states (142 atoms): 34 s on one H100.", "ωB97M-V single point in our DFT code, with a search for lower electronic states (142 atoms): 87 s on one H100.", "rev-vdW-DF2 single point of a molecule in our DFT code, with a search for lower electronic states (22 atoms): 24 s on 8 vCPUs (AMD EPYC).", "RPBE single point of a molecule in our DFT code, with a search for lower electronic states (22 atoms): 14 s on 8 vCPUs (AMD EPYC).", "HSE06-D3(BJ) single point of a molecule in our DFT code, with a search for lower electronic states (22 atoms): 42 s on 8 vCPUs (AMD EPYC).", "ωB97M-V single point of a molecule in our DFT code, with a search for lower electronic states (22 atoms): 129 s on 8 vCPUs (AMD EPYC).", "HSE06-D3(BJ) single point in our DFT code, with a search for lower electronic states (120 atoms): 26 s on one H200.", "ωB97M-V single point in our DFT code, with a search for lower electronic states (120 atoms): 5,500 s on 16 vCPUs (Intel Xeon 6975P-C).", "rev-vdW-DF2 single points on 3 structures in our DFT code, with a search for lower electronic states (142 atoms): 797 s on 16 vCPUs (AMD EPYC).", "RPBE single points on 3 structures in our DFT code, with a search for lower electronic states (142 atoms): 492 s on 16 vCPUs (AMD EPYC).", "HSE06-D3(BJ) single points on 3 structures in our DFT code, with a search for lower electronic states (142 atoms): 93 s on one H100.", "ωB97M-V single points on 3 structures in our DFT code, with a search for lower electronic states (142 atoms): 250 s on one H100.", "r²SCAN+rVV10 force constants by finite differences in our DFT code, 4 runs (120 to 142 atoms): 1,445 to 4,542 s each on 16 vCPUs (AMD EPYC, Intel Xeon).", "r²SCAN+rVV10 force constants by finite differences in our DFT code (22 atoms): 504 s on 8 vCPUs (Intel Xeon)."]}